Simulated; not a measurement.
{"formula": "K2SnO2", "space_group": "P2_12_12_1", "property": "band gap under pressure", "method": {"name": "r²SCAN, from cells of slightly less and more volume with the shape and atoms relaxed, at 0 K", "program": "dft", "known_error": "In our tests of r²SCAN on nine mostly stiff crystals without moments, the gap's dE/d ln V was on average 1.0 eV from the measured one and its dE/dP 7 meV per GPa, though a soft crystal's error per GPa can be many times that."}, "notes": ["The slopes leave out spin–orbit coupling, which can change them.", "The remaining notes are on the crystal's structure and ground state.", "The gap in r²SCAN is typically 20 to 30% too narrow, by our tests."], "caution": "Some of these results are doubtful; see the notes after them.", "values": {"gap_slope_with_pressure_meV_per_GPa": 17.4, "gap_slope_with_log_volume_eV": -0.43, "least_direct_gap_slope_with_log_volume_eV": -0.43, "hydrostatic_bulk_modulus_GPa": 24.6}, "structure": {"cell": {"a": 5.574, "b": 7.226, "c": 10.799}, "sites": [["K", "4a", -0.0007, 0.1367, 0.2372], ["K", "4a", 0.0068, 0.1129, 0.9176], ["Sn", "4a", 0.0092, 0.608, 0.94], ["O", "4a", 0.0132, 0.4091, 0.0694], ["O", "4a", 0.1308, 0.3159, 0.4487]], "relaxed_in": "r²SCAN", "starting_structure": "a calculated one from the Materials Cloud three-dimensional crystals database, as copied in the data set Massive Atomic Diversity"}, "ground_state": {"method": "r²SCAN", "program": "dft", "energy_above_hull_meV_per_atom": 0, "band_gap_eV": 2.67, "band_gap_with_spin_orbit_eV": 2.67, "magnetic_order": "none"}, "notes_on_the_results": {"notes": ["With 2% less and more volume (steps of 0.02 in ln V), and the shape and atoms relaxed, the pressure changes by +0.53 and −0.45 GPa, which is a bulk modulus of 24.6 GPa. Each 1% of volume changes a by 0.33%, b by 0.25% and c by 0.42%.", "The r²SCAN gap changes by +8 meV when squeezed and by −9 meV when stretched, so dE/d ln V is −0.43 eV and dE/dP is 17.4 meV per GPa.", "The gap stays direct, so the least direct gap has nearly the same slope.", "A slope of under 1 eV in the volume is within the method's error, so even its sign is unsure."]}, "run_times": {"this_property": ["r²SCAN relaxation in a fixed cell, 6 runs (20 atoms, 96 k-points): from 16 s (3 steps) to 44 s (5 steps) on 16 vCPUs (AMD EPYC), summing to 3.2 min.", "r²SCAN single point with band energies, 3 runs (20 atoms, 24 k-points, bands at 28 k-points): 11 to 14 s each on 16 vCPUs (AMD EPYC), summing to 37 s.", "Together these used 62 vCPU-minutes."]}}